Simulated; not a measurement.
{"formula": "K2NiVS4", "space_group": "Fddd", "property": "orbital make-up of the electronic states", "method": {"name": "r²SCAN+rVV10, with Löwdin's projections of the states", "program": "our DFT code", "known_error": "In our tests on 61 crystals, our DFT code and VASP agreed within 0.05 eV on a centre and 1 point on a share nine times in ten, but another choice of orbitals often changes a share by 10 to 60% of itself, and typically moves a centre by 0.1 eV, or by 0.3 for an early metal's d and 0.7 for a metal's p."}, "notes": ["Our DFT code projects the states on free atoms' orbitals, made orthogonal by Löwdin's method, and our own script averages over energy, so counts and shares are approximate.", "A shell's centre is the mean energy of the middle 80% of its filled states, over all its element's atoms, and its marks are the means around their 10% and 90% points. Its count includes its share of the bonds, so a formally empty shell has one too.", "Energies are from the valence-band top, and states are counted down to −12 eV, or −17 for K 3p, V 3d and S 3p. A shell may have gaps between its marks, so its centre is a mean and needn't be a level. Weight in a distant band can pull a mark far out, and the centre too.", "The shares of the highest filled and the lowest empty state are means over any states that are degenerate with them. Those within 0.3 eV can differ, since a flatter band nearby can outweigh that state.", "The rest of the states lies in shells that aren't named, such as most elements' outer s, or in no orbital, as between the atoms. Most metals' empty p shells aren't projected on, so their neighbours' counts and shares take in part of that weight.", "The remaining notes are on the crystal's structure and ground state.", "r²SCAN's large moments can open a gap in a chalcogenide or pnictide of Fe, Co or Ni that is really a metal, as FeSe is, though a real gap may also be over twice as wide.", "r²SCAN+rVV10 can choose the wrong magnetic order, or give one to a crystal that really has none."], "values": {"filled_shells": {"K 3p": {"electrons_per_atom": 6.0, "centre_eV": -14.03, "lower_mark_eV": -14.2, "upper_mark_eV": -13.7}, "Ni 3d": {"electrons_per_atom": 8.6, "centre_eV": -2.14, "lower_mark_eV": -4.2, "upper_mark_eV": -0.4}, "V 3d": {"electrons_per_atom": 3.8, "centre_eV": -3.0, "lower_mark_eV": null, "upper_mark_eV": -1.0}, "S 3p": {"electrons_per_atom": 4.8, "centre_eV": -3.23, "lower_mark_eV": -4.6, "upper_mark_eV": -1.1}}, "shares_within_0.3_eV_of_the_valence_band_top_percent": {"Ni 3d": 52, "S 3p": 38, "V 3d": 7, "the rest": 3}, "shares_within_0.3_eV_of_the_conduction_band_bottom_percent": {"Ni 3d": 50, "S 3p": 32, "V 3d": 14, "the rest": 4}, "shares_of_the_highest_filled_state_percent": {"S 3p": 50, "Ni 3d": 42, "V 3d": 5, "the rest": 3}, "shares_of_the_lowest_empty_state_percent": {"Ni 3d": 63, "S 3p": 17, "V 3d": 16, "the rest": 3}}, "structure": {"origin_choice": 2, "cell": {"a": 5.319, "b": 12.81, "c": 22.253}, "sites": [["K", "16g", 0.125, 0.125, 0.3024], ["Ni", "8a", 0.125, 0.125, 0.125], ["V", "8b", 0.125, 0.125, 0.625], ["S", "32h", 0.1181, 0.2754, 0.8213]], "relaxed_in": "r²SCAN+rVV10", "starting_structure": "a calculated one from the Alexandria database"}, "ground_state": {"method": "r²SCAN+rVV10", "program": "our DFT code", "energy_above_hull_meV_per_atom": 0, "magnetic_order": "antiferromagnetic"}, "notes_on_the_results": {"notes": ["Part of V 3d lies far down, among the s bands, which pull its lower mark down to −6.5 eV, so that isn't given as a value.", "The highest energy at which K 3p holds most of the states is −13.93 eV, and the next band begins 0.10 eV above that."]}, "run_times": {"this_property": ["Our DFT code, r²SCAN+rVV10 single point with density of states (16 atoms, 6×6×6 k-mesh, 12×12×12 k-mesh for the density of states, spin-polarised): 6.0 min on 16 vCPUs (Intel Xeon)."]}}